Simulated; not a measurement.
{"formula": "ZnGeN2", "space_group": "Pna2_1", "property": "relaxed structure and ground state", "method": {"name": "revPBE", "program": "dft", "in_general": "The crystal is relaxed with density functional theory in a plane-wave PAW code, using revPBE, a GGA functional, with spin. DFT starts from a learned potential's guess (PET-MAD or PET-OMat) where that lies near the starting structure, and from the starting structure too where the guess goes far. A few collinear magnetic orders are tried wherever a moment survives, and the relaxation keeps the starting symmetry unless such an order lowers it. All this is at 0 K, for perfectly ordered crystals, without zero-point energy, spin–orbit coupling, a Hubbard U or long-range dispersion forces."}, "structure": {"cell": {"a": 5.542, "b": 6.535, "c": 5.277}, "sites": [["Zn", "4a", 0.0845, 0.1247, 0], ["Ge", "4a", 0.0762, 0.6255, 0.0008], ["N", "4a", 0.0658, 0.6102, 0.3596], ["N", "4a", 0.0983, 0.1402, 0.3931]], "relaxed_in": "revPBE", "starting_structure": "a measured one from the Crystallography Open Database", "before_relaxation": {"space_group": "Pna2_1", "cell": {"a": 5.454, "b": 6.441, "c": 5.194}, "sites": [["Zn", "4a", 0.083, 0.12, 0], ["Ge", "4a", 0.083, 0.625, 0], ["N", "4a", 0.07, 0.615, 0.365], ["N", "4a", 0.095, 0.14, 0.385]]}}, "values": {"volume_Å3_per_atom": 11.95, "density_g_per_cm3": 5.77, "formation_energy_eV_per_atom": -0.041, "band_gap_eV": 1.59, "least_direct_gap_eV": 1.59, "magnetic_order": "none"}, "measured": ["Measured at an unlisted temperature: a = 5.454 Å, b = 6.441 Å and c = 5.194 Å (Wintenberger et al., Materials Research Bulletin 8, 1049, 1973; COD 1528213). The relaxed volume is 4.7% larger. In the measured cell, the relaxed fractional coordinates put every atom within 0.05 Å of its measured place."], "notes_on_the_results": {"notes": ["Relaxed ZnGeN₂: space group Pna2_1, 16 atoms in the primitive cell, 11.95 Å³ per atom, 5.77 g/cm³", "Neighbours: Zn has 4 N (1 at 2.06 and 3 at 2.08 Å) [ZnN₄ tetrahedron, angles 107 to 114°]. Ge has 4 N (1 at 1.88, 1 at 1.89 and 2 at 1.90 Å) [GeN₄ tetrahedron]. N1 has 2 Ge at 1.88 and 1.90 Å and 2 Zn at 2.06 and 2.08 Å. N2 has 2 Ge at 1.89 and 1.90 Å and 2 Zn at 2.08 Å. The shortest Zn–Ge distance is 3.18 Å, Ge–Ge 3.21 Å and Zn–Zn 3.22 Å.", "Formation energy: −0.041 eV per atom, from hcp Zn (space group P6_3/mmc), Ge (space group Fd-3m) and N₂ molecules.", "Magnetism: no moments survive from a start with parallel spins.", "Band gap (revPBE): 1.59 eV, direct, at Γ."]}, "run_times": {"this_calculation": ["revPBE single point, 2 runs (16 atoms): 10 s (54 k-points, spin-polarised) and 15 s (200 k-points) on 4 vCPUs (AMD EPYC).", "revPBE relaxation (16 atoms, 54 k-points, 6 steps): 10 s on 4 vCPUs (AMD EPYC).", "revPBE single point with band energies, 2 runs (16 atoms, 48 k-points): 7 s (bands at 4 k-points) and 15 s (bands at 63 k-points) on 4 vCPUs (AMD EPYC).", "Together these used 3.8 vCPU-minutes."]}}